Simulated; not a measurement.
{"formula": "GaAl3P4", "space_group": "P-43m", "property": "a dopant's or impurity's charge states, levels and formation energy", "of": {"defect": "Bi on P's site"}, "series": ["Guests on P's site in GaAl3P4 (P-43m)", "Bi on P's site in different crystals"], "results": {"r²SCAN": {"method": {"name": "r²SCAN supercell at one k-point, searched from several starting structures in PBEsol, corrected for its size, and set against HSE06's band edges, with the energies of the states that are stable or nearly so from a larger supercell of 96 atoms", "program": "VASP 6.6.1 for the supercells and the alignment of the band edges, and our DFT code for the host's permittivities, gap in HSE06 and competing phases, with our own scripts for the search, the relaxations and the size correction", "known_error": "As it's run here, against 16 measured levels of s and p elements on a site (12 in Si or Ge), this method was 0.09 eV off on average, or 7% of the gap (34% at worst), where guessing mid-gap is 31% off. That passed our mark. It gave no value for 2 more. The tests of the method as it's run here weren't blind: the calculation, and our rules for which values count, were refined after results on those cases had been seen, though nothing was fitted to them. Formation energies were checked only for 8 interstitial 3d metals in Si, and were 0.43 eV (16%) from measured ones on average, and mostly too low.", "formation_energies": "They are VASP's, all lowered by 0.07 eV, which is our DFT code's difference from it on single points at a charge of 0, each with its own elements. That is because VASP's PAW files here are lighter."}, "values": {"host_band_gap_in_HSE06_eV": 2.31, "stable_charges": [1, 0], "transition_levels": [{"charges": "+1/0", "above_valence_band_eV": 0.31, "below_conduction_band_eV": 1.99}], "formation_energy_with_fermi_level_at_valence_band_top_eV": {"+3": 1.56, "+2": 0.93, "+1": 0.88, "0": 1.19}, "formation_energy_with_fermi_level_in_mid_gap_eV": 1.19, "growth_for_these_energies": {"favours_the_defect": "most", "chemical_potentials_from_elements_at_0_K_eV": {"Bi": 0.0, "P": -1.0}, "in_equilibrium_with": ["solid GaBi from the Materials Project", "solid GaP from the Materials Project"]}, "unpaired_electrons": {"+1": 1, "0": 0}}, "bader_charges": {"method": "Bader's partition of r²SCAN's density in our DFT code, on VASP's structures and spins, in units of e. They are usually much smaller than formal charges.", "by_the_cell's_charge": {"+1": {"guest": -1.18, "atom_that_it_replaces": -1.89, "nearest_neighbours": [{"element": "Ga", "count": 1, "mean_charge": 0.79, "in_the_perfect_crystal": 0.93}, {"element": "Al", "count": 3, "mean_charge": 2.14, "in_the_perfect_crystal": 2.21}]}, "0": {"guest": -1.45, "atom_that_it_replaces": -1.89, "nearest_neighbours": [{"element": "Ga", "count": 1, "mean_charge": 0.78, "in_the_perfect_crystal": 0.93}, {"element": "Al", "count": 3, "mean_charge": 2.14, "in_the_perfect_crystal": 2.21}]}}}, "second_code": {"method": "Our DFT code repeated the stable states in r²SCAN as single points on VASP's structures and spins, with its own PAW files and its own energies of the elements. It then searched each for a lower electronic state, with the spin free and the atoms held. The structures, the band edges, any change in a larger supercell and any hydrogen-like estimate are taken from the first calculation, so those aren't checked.", "levels_above_valence_band": {"(+1/0)": {"VASP_eV": 0.31, "dft_eV": 0.3, "difference_as_percent_of_the_gap": -0.7}}, "formation_energy_from_the_elements_in_mid_gap": {"VASP_eV": 2.26, "dft_eV": 2.19, "difference_as_percent": -3.1}, "search_by_charge": {"+1": "It found no state more than 0.05 eV lower.", "0": "It found no state more than 0.05 eV lower."}}, "g0w0": {"method": "Our DFT code ran G₀W₀ from r²SCAN, without spin–orbit coupling, on the host's own cell, with a k-mesh of 3×3×3, and on the defect's closed shells, with the supercell's 48 sites and one k-point. A closed shell's quasiparticle gives the level with the atoms held, and our own code corrects that for the cell's size, taking its charge as a point. VASP's energy of the relaxation that follows is added where an electron leaves, and subtracted where one arrives. A level that takes several electrons at once is the mean of its steps. These levels weren't converged in the cell's size or checked against measurements, and a d or f level can depend strongly on the functional from which G₀W₀ starts.", "host's_gap_eV": 2.62, "levels": {"(+1/0)": {"r²SCAN's_level_as_percent_of_HSE06's_gap": 14, "G₀W₀'s_level_above_its_valence_band_eV": 0.24, "as_percent_of_its_gap": 9, "steps": [{"from_charge": 0, "to_charge": 1, "G₀W₀'s_level_with_the_atoms_held_eV": -0.1, "r²SCAN's_relaxation_energy_eV": 0.18, "change_in_a_larger_supercell_eV": 0.15}]}}}}, "HSE06": {"method": {"name": "HSE06 supercell at one k-point, with the atoms relaxed from where r²SCAN left them after a search in PBEsol, and corrected for its size, with r²SCAN's changes of energy in a larger supercell of 96 atoms", "program": "Our DFT code, after the semilocal runs in VASP 6.6.1, with our own scripts for the search, the relaxations and the size correction", "known_error": "As it's run here, against 18 measured levels of s and p elements on a site (13 in Si or Ge), this method was 0.08 eV off on average, or 9% of the gap (36% at worst), and mostly too high, where guessing mid-gap is 32% off. That passed our mark. The tests of the method as it's run here weren't blind: the calculation, and our rules for which values count, were refined after results on those cases had been seen, though nothing was fitted to them."}, "values": {"host_band_gap_eV": 2.31, "stable_charges": [1, 0], "transition_levels": [{"charges": "+1/0", "above_valence_band_eV": 0.19, "below_conduction_band_eV": 2.12}], "capture_of_a_carrier": {"charge_before": 1, "captures": "electron", "zero_phonon_line_eV": 2.12, "relaxation_energy_eV": 0.33, "mean_phonon_energy_meV": 31, "huang_rhys_factor": 10.6, "classical_barrier_to_nonradiative_capture_eV": 2.38, "emission_peak_if_radiative_eV": 1.78, "emission_width_at_300_K_eV": 0.33}}}, "DD-RSH-CAM": {"method": {"name": "DD-RSH-CAM supercell at one k-point, with the atoms relaxed from where r²SCAN left them after a search in PBEsol, and corrected for its size, with r²SCAN's changes of energy in a larger supercell of 96 atoms", "program": "Our DFT code, after the semilocal runs in VASP 6.6.1, with our own scripts for the search, the relaxations and the size correction", "known_error": "As it's run here, against 16 measured levels of s and p elements on a site (13 in Si or Ge), this method was 0.10 eV off on average, or 10% of the gap (42% at worst), and mostly too high, where guessing mid-gap is 31% off. That passed our mark. It gave no value for 2 more. The tests of the method as it's run here weren't blind: the calculation, and our rules for which values count, were refined after results on those cases had been seen, though nothing was fitted to them."}, "values": {"host_band_gap_eV": 2.46, "stable_charges": [1, 0], "transition_levels": [{"charges": "+1/0", "above_valence_band_eV": 0.31, "below_conduction_band_eV": 2.15}], "capture_of_a_carrier": {"charge_before": 1, "captures": "electron", "zero_phonon_line_eV": 2.15, "relaxation_energy_eV": 0.33, "mean_phonon_energy_meV": 32, "huang_rhys_factor": 10.2, "classical_barrier_to_nonradiative_capture_eV": 2.56, "emission_peak_if_radiative_eV": 1.83, "emission_width_at_300_K_eV": 0.32}}}}, "formation_energy_from_the_elements_in_mid_gap": {"about": "The guest comes from its element at 0 K, and any atom that it replaces returns to its own, so no compound limits their chemical potentials. The Fermi level is in the middle of HSE06's gap, and each method has its own lowest charge there. The elements have r²SCAN's structures and magnetic orders in each method, but for weak moments and moves worth under 0.05 eV, and any change that r²SCAN found in a larger supercell is added in each. Unless it's noted otherwise, the r²SCAN and rev-vdW-DF2 values are VASP's, shifted by our DFT code's difference from it on single points in r²SCAN. The HSE06 value comes from the same code and supercells as its levels, with no dispersion forces. The rev-vdW-DF2 value comes from single points in VASP on r²SCAN's structures and spins, at each charge within 0.5 eV of the lowest in r²SCAN. HSE06's and rev-vdW-DF2's formation energies haven't been checked against measurements.", "r²SCAN": {"program": "VASP, shifted towards our DFT code", "charge": 0, "energy_eV": 2.19}, "HSE06": {"program": "our DFT code", "charge": 0, "energy_eV": 2.1, "by_charge_with_fermi_level_at_valence_band_top_eV": {"+1": 1.92, "0": 2.1}}, "rev-vdW-DF2": {"program": "VASP, shifted towards our DFT code", "charge": 0, "energy_eV": 2.16}, "agreement": {"on_the_sign": "they agree", "spread_eV": 0.09, "spread_as_percent_of_the_mean_size": 4}}, "explaining_quantities": {"about": "These are for the first supercell, and the charges that came out stable, except those whose energy is only an estimate. Each functional relaxes from the last one's structure, and stops once it's predicted to gain under 8 meV more (16 in r²SCAN, after its first step), so distances may be a few hundredths of an Å off its own minimum, or still the last one's. One k-point can split bonds that should be equal, by as much as 6% for a soft centre in a narrow gap, and so a splitting of that size doesn't show a real distortion. A guest's move off its site may be false too. Orbitals are Kohn–Sham ones at the supercell's one k-point, which misses the band edges, and count from that functional's own valence-band top with no correction for the cell's charge, so they aren't transition levels. The nearest atoms needn't all be bonded.", "host_band_edges_on_r²SCAN's_structure_with_the_mean_potentials_aligned": {"r²SCAN": {"valence_band_top_eV": 0.0, "conduction_band_bottom_eV": 1.94}, "HSE06": {"valence_band_top_eV": -0.29, "conduction_band_bottom_eV": 2.02}}, "host_static_permittivity_in_r²SCAN_principal_values": [10.0, 10.0, 10.0], "r²SCAN": {"moments_and_shares": "within VASP's atomic spheres", "nearest_atoms_of_the_replaced_atom_Å": {"Al": [2.37, 2.37, 2.37], "Ga": [2.37]}, "by_charge": {"+1": {"no_atom_moved_in_this_functional": true, "nearest_atoms_Å": {"Al": [2.65, 2.65, 2.67], "Ga": [2.75]}, "guest_off_its_site_Å": 0.06, "largest_move_of_a_host_atom_Å": 0.32, "the_cell's_moment_μB": 1, "moment_on_the_guest_μB": 0.31, "highest_filled_orbital": {"eV": -0.22, "percent_on_the_guest": 44}, "lowest_empty_orbital": {"eV": 0.13, "percent_on_the_guest": 43}}, "0": {"no_atom_moved_in_this_functional": true, "nearest_atoms_Å": {"Ga": [2.61], "Al": [2.63, 2.63, 2.63]}, "guest_off_its_site_Å": 0.02, "largest_move_of_a_host_atom_Å": 0.27, "the_cell's_moment_μB": 0, "highest_filled_orbital": {"eV": -0.11, "percent_on_the_guest": 40}, "lowest_empty_orbital": {"eV": 2.29, "percent_on_the_guest": 3}}}}, "HSE06": {"moments_and_shares": "Hirshfeld's and Voronoi's, in our DFT code", "nearest_atoms_of_the_replaced_atom_Å": {"Al": [2.37, 2.37, 2.37], "Ga": [2.37]}, "by_charge": {"+1": {"nearest_atoms_Å": {"Al": [2.64, 2.64, 2.65], "Ga": [2.83]}, "guest_off_its_site_Å": 0.1, "largest_move_of_a_host_atom_Å": 0.36, "the_cell's_moment_μB": 1, "moment_on_the_guest_μB": 0.36, "highest_filled_orbital": {"eV": -0.25, "percent_on_the_guest": 24}, "lowest_empty_orbital": {"eV": 0.57, "percent_on_the_guest": 31}}, "0": {"nearest_atoms_Å": {"Al": [2.6, 2.6, 2.6], "Ga": [2.62]}, "guest_off_its_site_Å": 0.03, "largest_move_of_a_host_atom_Å": 0.24, "the_cell's_moment_μB": 0, "highest_filled_orbital": {"eV": -0.15, "percent_on_the_guest": 22}, "lowest_empty_orbital": {"eV": 2.69, "percent_on_the_guest": 1}}}}, "DD-RSH-CAM": {"moments_and_shares": "Hirshfeld's and Voronoi's, in our DFT code", "nearest_atoms_of_the_replaced_atom_Å": {"Al": [2.37, 2.37, 2.37], "Ga": [2.38]}, "by_charge": {"+1": {"nearest_atoms_Å": {"Al": [2.65, 2.65, 2.66], "Ga": [2.83]}, "guest_off_its_site_Å": 0.09, "largest_move_of_a_host_atom_Å": 0.36, "the_cell's_moment_μB": 1, "moment_on_the_guest_μB": 0.36, "highest_filled_orbital": {"eV": -0.22, "percent_on_the_guest": 25}, "lowest_empty_orbital": {"eV": 0.78, "percent_on_the_guest": 31}}, "0": {"nearest_atoms_Å": {"Al": [2.61, 2.61, 2.61], "Ga": [2.62]}, "guest_off_its_site_Å": 0.02, "largest_move_of_a_host_atom_Å": 0.25, "the_cell's_moment_μB": 0, "highest_filled_orbital": {"eV": -0.13, "percent_on_the_guest": 23}, "lowest_empty_orbital": {"eV": 2.86, "percent_on_the_guest": 1}}}}}, "structure": {"host": {"relaxed_in": "r²SCAN", "relaxed_by": "our DFT code", "cell": {"a": 5.473}, "sites": [["Ga", "1a", 0, 0, 0], ["Al", "3c", 0, 0.5, 0.5], ["P", "4e", 0.2502, 0.2502, 0.2502]], "starting_structure": "an ordered model of a disordered alloy, made by putting other elements into a structure from the Materials Project or the Crystallography Open Database and relaxing it with the learned potential PET-OMat"}, "defect_in_r²SCAN": {"supercell_vectors_Å": [[-5.473, -5.473, 5.473], [-5.473, 5.473, 5.473], [-5.473, 0.0, -10.945]], "the_16_nearest_atoms_from_the_guest_by_charge_Å": {"+1": [["Al", 1.5, 1.5, -1.58], ["Al", -1.61, 1.5, 1.49], ["Al", 1.49, -1.64, 1.49], ["Ga", -1.59, -1.62, -1.55], ["P", 2.71, -0.04, 2.72], ["P", -0.03, 2.73, 2.74], ["P", 2.75, 2.75, -0.03], ["P", 2.74, -0.05, -2.8], ["P", -2.81, -0.06, 2.75], ["P", -2.79, -0.02, -2.77], ["P", -0.05, 2.75, -2.82], ["P", -0.01, -2.81, -2.79], ["P", -2.84, 2.76, -0.04], ["P", -0.05, -2.85, 2.77], ["P", 2.77, -2.85, -0.04], ["P", -2.82, -2.83, 0.01]], "0": [["Ga", -1.5, -1.51, -1.51], ["Al", -1.53, 1.52, 1.5], ["Al", 1.5, 1.52, -1.53], ["Al", 1.5, -1.54, 1.51], ["P", 2.77, -0.01, 2.77], ["P", 2.77, 2.78, -0.01], ["P", 2.77, -0.01, -2.78], ["P", -2.79, -0.01, 2.75], ["P", -0.01, 2.78, 2.78], ["P", 2.77, -2.8, -0.01], ["P", -0.02, -2.8, 2.78], ["P", -2.8, 2.78, -0.02], ["P", -2.79, -2.79, -0.01], ["P", -2.79, -0.01, -2.79], ["P", -0.01, -2.8, -2.79], ["P", -0.02, 2.79, -2.8]]}}}, "notes": {"on all the methods": ["Charges from +4 to −2 were calculated, in a supercell of 48 atoms whose images lie 9.5 Å apart. There, at one mean-value k-point, away from Γ, VASP relaxed 47 defect structures with PBEsol, and then, with r²SCAN, the best at each charge that the defect held. A relaxation stops, often at its first step in the second functional, once it is predicted to gain under 4 meV more in the first or 8 meV in the second (16 after its first step), and that gain is counted. One that runs out of steps may have up to 50 meV left. The size correction (after Kumagai and Oba) uses a static permittivity of 10.0. Of the structures in PBEsol, 12 began from random distortions, at charges of +2, +1 and 0. Where PBEsol left other forms near the best there, the lowest few were relaxed in r²SCAN too. Last, one in PBEsol began from the best structure of a nearby charge. That stage found no clearly lower state that is counted.", "Spin–orbit coupling is left out, and could move a level in the 6p shell of Bi by half an eV or more, though hardly one in its 6s shell.", "An electron that might trap itself beside it wasn't sought.", "Only the nearest neighbours are listed, so longer bonds may be left out.", "Every value leaves out spin–orbit coupling, which in r²SCAN narrows the host's gap by 0.02 eV (1%).", "The host was relaxed with its symmetry kept. On a coarser k-mesh that both codes took, VASP's gap with the supercell's PAW files differs from our DFT code's in HSE06 by +0.003 eV (+0.1%), and in DD-RSH-CAM by +0.009 eV (+0.4%).", "DD-RSH-CAM's share of exact exchange comes from the electronic permittivity in r²SCAN, and wasn't made self-consistent. Fitted to the screening in the random-phase approximation on r²SCAN's bands, its inverse range is 1.24 Å⁻¹.", "The search can still miss a lower structure. In 91 settled defects of a random sample, twelve further random starting structures at each charge that they held lowered the least energy at some Fermi level by over 0.1 eV in 11, in r²SCAN's first supercell. The median of those falls was 0.4 eV (17% of the gap), and the largest 1.9 eV. Counting unstable charges too, 27 of 424 states fell by over 0.1 eV. This record's values include no such further random structures.", "To scale any error here, 0.1 eV is 4.3% of this crystal's gap in HSE06. The tests and other runs of ours that the methods' notes cite mostly used earlier builds of the programs."], "on r²SCAN": ["Aligned by the mean electrostatic potential, HSE06's valence-band top lies 0.29 eV below r²SCAN's, and its conduction-band bottom 0.08 eV above r²SCAN's, whose gap is 1.94 eV with the supercell's settings. Unless it is said below, a deep level stays put while those edges move, so its depth changes by that edge's shift.", "With r²SCAN, VASP also relaxed the states that are stable or nearly so in a larger supercell, of 96 atoms whose images lie 13.4 Å apart, and corrected them likewise. That changed their energies by −0.32 eV at +2, −0.15 eV at +1, −0.04 eV at +1 with the hole trapped and 0.00 eV at 0. The results include those changes, while the structures and the relaxation that follows a capture are the first cell's. Any other charge takes the change of the nearest one that was repeated without a trapped carrier. Counting from the valence-band top, the first cell alone gave (+1/0) at 0.16 eV. A still larger cell might move (+1/0) by up to as much again, either way.", "At a charge of 0, it has 1 Ga at 2.61 Å and 3 Al at 2.63 Å, where P had 1 Ga at 2.37 Å and 3 Al at 2.37 Å. At a charge of +1, with one unpaired electron and 47% of the atoms' spin on one Bi, it has 3 Al at 2.66 Å and 1 Ga at 2.75 Å, where P had 1 Ga at 2.37 Å and 3 Al at 2.37 Å.", "These energies put the crystal 3 meV per atom above its competing phases of other formulas, which is within the functional's error, so it is taken as level with them, which narrows the chemical potentials' range or fixes them.", "Of that relaxation, 0.04 eV is the correction for the cell's size, mostly for the ions' polarisation beyond it. The motion and its forces are only those within the cell. By the forces that set off that motion, the phonons' mean energy is 34 meV, and so the Huang–Rhys factor is 6.2. That makes the band 0.20 eV wide at half its height in the cold, and 0.26 eV at 300 K. The two states' parabolas cross 3.8 eV up, which is the classical barrier to capture without light. Any error in HSE06's gap passes into these energies. Stiff modes rule the phonons' mean energy, so the Huang–Rhys factor is a lower bound. In our tests of an earlier version of this method in GaN, emission peaks were 0.15 to 0.9 eV too low, or 4 to 26% of its gap.", "With the Fermi level at the valence-band top, the formation energy is 2.42 eV at a charge of +4. By these runs that charge is never stable, and in a larger cell the defect may not keep it.", "The size correction reaches 1.7 eV in the first supercell, so the energy at a charge of +3 is less sure.", "The chemical potentials rest on energies at 0 K in r²SCAN, by our DFT code, of the elements, the host and any competing phases, each relaxed within its symmetry and searched for lower magnetic states in small cells. Those phases were picked from lists of known and predicted crystals by earlier calculations and learned potentials' estimates, so one may have been missed. Unmeasured cells that seem to be only the host with a little of the guest weren't counted.", "The formation energy depends only on the difference between the two chemical potentials, and other pairs may give the same.", "The potentials depend on a compound of which our lists have no measured structure. If it isn't really so stable, the defect would usually cost less."], "on HSE06": ["Our DFT code then relaxed the perfect cell and seven of the defect's structures in HSE06, on the same lattice. The perfect cell's atoms hardly moved. The valence-band top and the gap of 2.31 eV are HSE06's by our DFT code for the crystal's own cell, whose atoms were relaxed likewise, but on a k-mesh and with its symmetry kept. That hardly changed the gap.", "At each structure's end our DFT code searched for a lower electronic state, with the net spin free. The atoms were held in that search, so it can miss a state that is lower only once they have moved. For the states that count it found none more than 0.03 eV lower.", "With r²SCAN, VASP also relaxed the states that are stable or nearly so in a larger supercell, of 96 atoms whose images lie 13.4 Å apart, and corrected them likewise. That changed their energies by −0.32 eV at +2, −0.15 eV at +1 and 0.00 eV at 0. HSE06 wasn't run in that cell, and its energies at those charges are given the same changes. A still larger cell might move a level by up to as much again, either way. Any other charge takes the change of the nearest one that was repeated without a trapped carrier. Where its own hole is spread and not trapped, that state takes the change of the one without it.", "As the Fermi level rises through the gap, the defect's charge goes from +1 to 0. (+1/0) lies 0.19 eV above the valence-band top and 2.12 eV below the conduction-band bottom. No negative state was found to be stable in the gap.", "Counting from the valence-band top, the study from r²SCAN's energies, in the same gap, has (+1/0) at 0.31 eV.", "At a charge of 0, it has 3 Al at 2.60 Å and 1 Ga at 2.62 Å, where P had 1 Ga at 2.37 Å and 3 Al at 2.37 Å. At a charge of +1, with one unpaired electron and 36% of the atoms' spin on one Bi, it has 3 Al at 2.65 Å and 1 Ga at 2.83 Å, where P had 1 Ga at 2.37 Å and 3 Al at 2.37 Å.", "The defect's own relaxation in HSE06 gained 0.04 eV at +4, 0.06 eV at +3, 0.01 eV at +2, 0.01 eV at +1 and 0.00 eV at 0.", "At a charge of +1 the defect can capture an electron from the conduction-band bottom, which frees 2.12 eV. Of that relaxation, 0.05 eV is the correction for the cell's size, mostly for the ions' polarisation beyond it. The motion and its forces are only those within the cell. By the forces that set off that motion, the phonons' mean energy is 31 meV, and so the Huang–Rhys factor is 11. That makes the band 0.24 eV wide at half its height in the cold, and 0.33 eV at 300 K. The two states' parabolas cross 2.4 eV up, which is the classical barrier to capture without light. Any error in HSE06's gap passes into these energies. Stiff modes rule the phonons' mean energy, so the Huang–Rhys factor is a lower bound. This hybrid's light, as it's calculated here, wasn't checked against measurement."], "on DD-RSH-CAM": ["Our DFT code then relaxed the perfect cell and seven of the defect's structures in DD-RSH-CAM, on the same lattice. The perfect cell's atoms moved by up to 0.01 Å, which gained 0.01 eV, and the defect's structures were given the same moves beforehand. The valence-band top and the gap of 2.46 eV are DD-RSH-CAM's by our DFT code for the crystal's own cell, whose atoms were relaxed likewise, but on a k-mesh and with its symmetry kept. That widened the gap by 0.01 eV. DD-RSH-CAM's share of exact exchange falls from 100% at short range to 13% at long range, which is the inverse of the crystal's electronic permittivity, and is half way between at 0.4 Å.", "At each structure's end our DFT code searched for a lower electronic state, with the net spin free. The atoms were held in that search, so it can miss a state that is lower only once they have moved. For the states that count it found none more than 0.03 eV lower.", "With r²SCAN, VASP also relaxed the states that are stable or nearly so in a larger supercell, of 96 atoms whose images lie 13.4 Å apart, and corrected them likewise. That changed their energies by −0.32 eV at +2, −0.15 eV at +1 and 0.00 eV at 0. DD-RSH-CAM wasn't run in that cell, and its energies at those charges are given the same changes. A still larger cell might move a level by up to as much again, either way. Any other charge takes the change of the nearest one that was repeated without a trapped carrier. Where its own hole is spread and not trapped, that state takes the change of the one without it.", "As the Fermi level rises through the gap, the defect's charge goes from +1 to 0. (+1/0) lies 0.31 eV above the valence-band top and 2.15 eV below the conduction-band bottom. No negative state was found to be stable in the gap.", "Counting from the valence-band top, the study from r²SCAN's energies, in HSE06's gap of 2.3 eV, has (+1/0) at 0.31 eV.", "At a charge of 0, it has 3 Al at 2.61 Å and 1 Ga at 2.62 Å, where P had 3 Al at 2.37 Å and 1 Ga at 2.38 Å. At a charge of +1, with one unpaired electron and 36% of the atoms' spin on one Bi, it has 3 Al at 2.65 Å and 1 Ga at 2.83 Å, where P had 3 Al at 2.37 Å and 1 Ga at 2.38 Å.", "The defect's own relaxation in DD-RSH-CAM gained 0.03 eV at +4, 0.05 eV at +3, 0.01 eV at +2, 0.01 eV at +1 and 0.00 eV at 0.", "At a charge of +1 the defect can capture an electron from the conduction-band bottom, which frees 2.15 eV. The atoms then move, by 2.0 amu^½ Å in mass-weighted distance, and give 0.33 eV to phonons, so the emission peaks at 1.83 eV. Of that relaxation, 0.05 eV is the correction for the cell's size, mostly for the ions' polarisation beyond it. The motion and its forces are only those within the cell. By the forces that set off that motion, the phonons' mean energy is 32 meV, and so the Huang–Rhys factor is 10. That makes the band 0.24 eV wide at half its height in the cold, and 0.32 eV at 300 K. The two states' parabolas cross 2.6 eV up, which is the classical barrier to capture without light. Any error in DD-RSH-CAM's gap passes into these energies. Stiff modes rule the phonons' mean energy, so the Huang–Rhys factor is a lower bound. This hybrid's light, as it's calculated here, wasn't checked against measurement."]}, "run_times": ["HSE06 single point, with a search for lower states, in our DFT code (48 atoms): 61 s on 8 vCPUs (AMD EPYC).", "HSE06 relaxation, with a search for lower states, in our DFT code, 8 runs (48 atoms): 26 to 133 s each on 8 vCPUs (AMD EPYC).", "HSE06 band edges of the host in our DFT code (8 atoms): 6 s on 16 vCPUs (AMD EPYC).", "HSE06 relaxation of the host's own cell in our DFT code (8 atoms): 13 s on 8 vCPUs (AMD EPYC).", "HSE06 band edges of the host in our DFT code (8 atoms): 11 s on 8 vCPUs (AMD EPYC).", "DD-RSH-CAM single point, with a search for lower states, in our DFT code (48 atoms): 70 s on 8 vCPUs (AMD EPYC).", "DD-RSH-CAM relaxation, with a search for lower states, in our DFT code, 8 runs (48 atoms): 40 to 314 s each on 8 vCPUs (AMD EPYC).", "DD-RSH-CAM band edges of the host in our DFT code (8 atoms): 5 s on 16 vCPUs (AMD EPYC).", "DD-RSH-CAM relaxation of the host's own cell in our DFT code (8 atoms): 17 s on 8 vCPUs (AMD EPYC).", "DD-RSH-CAM band edges of the host in our DFT code (8 atoms): 25 s on 8 vCPUs (Intel Xeon).", "HSE06 single point, with a search for lower states, in our DFT code (48 atoms): 12 s on one H200.", "DD-RSH-CAM single point, with a search for lower states, in our DFT code (48 atoms): 17 s on one H200.", "HSE06 single point of a reference in our DFT code, 2 runs (2 to 4 atoms): 9 to 16 s each on 8 vCPUs (AMD EPYC).", "r²SCAN single point, with a search for lower states, in our DFT code, 3 runs (48 atoms): 24 to 32 s each on 8 vCPUs (AMD EPYC).", "r²SCAN single point of a reference in our DFT code, 2 runs (2 to 4 atoms): 3 to 6 s each on 8 vCPUs (AMD EPYC).", "G₀W₀ of the host in our DFT code (8 atoms): 7 s on 16 vCPUs (AMD EPYC).", "G₀W₀ of a doped supercell in our DFT code (48 atoms): 23 s on 16 vCPUs (AMD EPYC)."]}